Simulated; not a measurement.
{"formula": "Rb3Bi", "space_group": "P6_3/mmc", "property": "Bader charges", "method": {"name": "r²SCAN+rVV10, with Bader's analysis of the density", "program": "our DFT code", "known_error": "In our tests on over 100 crystals, our DFT code's and VASP's mean charges of an element differed by 0.01 e in the median, and by about 0.3 e at most, in perchlorates, where our DFT code's match a calculation with all the electrons."}, "notes": ["A Bader charge is not an oxidation state: in a salt it's usually smaller, and in an alloy it also counts how the atoms share the space.", "Our own script averages the atoms' charges, and gives any maximum of the density on a bond between two like atoms of a non-metal or metalloid to those atoms.", "The values leave out spin–orbit coupling.", "The remaining notes are on the crystal's structure and ground state.", "Without spin–orbit coupling, the gap in r²SCAN+rVV10 of a compound of Pb, Bi or Po can be far wider than the real one, as it is in PbTe and Bi₂Te₃.", "With spin–orbit coupling a gap in r²SCAN+rVV10 is usually too narrow, so it needn't be nearer the real one than the gap without."], "values": {"mean_charges_e": {"Rb": 0.66, "Bi": -1.99}, "mean_basin_volumes_Å3": {"Rb": 36.9, "Bi": 85.6}}, "structure": {"cell": {"a": 6.407, "c": 11.307}, "sites": [["Rb", "2b", 0, 0, 0.25], ["Rb", "4f", "1/3", "2/3", 0.5833], ["Bi", "2c", "1/3", "2/3", 0.25]], "relaxed_in": "r²SCAN+rVV10", "starting_structure": "a calculated one from the Materials Project"}, "ground_state": {"method": "r²SCAN+rVV10", "program": "our DFT code", "energy_above_hull_meV_per_atom": 0, "magnetic_order": "none"}, "notes_on_the_results": {"notes": ["The basins leave out 2% of the cell, where the density is under 0.001 electrons per bohr³."]}, "run_times": {"this_property": ["Our DFT code, r²SCAN+rVV10 single point with Bader charges (8 atoms, 144 k-points): 10 s on 4 vCPUs (AMD EPYC)."]}}